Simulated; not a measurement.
{"formula": "Li2CrV(P2O7)2", "space_group": "P1", "property": "Bader charges", "method": {"name": "r²SCAN+U (U = 1 eV on Cr and 1 eV on V), with Bader's analysis of the density", "program": "our DFT code", "known_error": "In our tests on over 100 crystals, our DFT code's and VASP's mean charges of an element differed by 0.01 e in the median, and by about 0.3 e at most, in perchlorates, where our DFT code's match a calculation with all the electrons."}, "notes": ["Sites are numbered by element in the order of the structure's list, and are given only where an element's atoms differ by 0.05 e or more.", "A Bader charge is not an oxidation state: in a salt it's usually smaller, and in an alloy it also counts how the atoms share the space.", "Our own script averages the atoms' charges, and gives any maximum of the density on a bond between two like atoms of a non-metal or metalloid to those atoms.", "The remaining notes are on the crystal's structure and ground state.", "In our tests on oxides, the gap in r²SCAN with a U missed measured ones by 0.5 eV on average, and was about as often too wide as too narrow.", "r²SCAN+U can choose the wrong magnetic order, or give one to a crystal that really has none."], "caution": "The crystal's structure or ground state is in some doubt; see the notes after the results.", "values": {"mean_charges_e": {"Li": 0.92, "Cr": 2.01, "V": 2.07, "P": 3.89, "O": -1.53}, "charges_of_unlike_sites_e": {"O1": -1.55, "O2": -1.5, "O3": -1.49, "O4": -1.53, "O5": -1.54, "O6": -1.52, "O7": -1.53, "O8": -1.5, "O9": -1.61, "O10": -1.49, "O11": -1.61, "O12": -1.53, "O13": -1.55, "O14": -1.53}, "mean_basin_volumes_Å3": {"Li": 3.5, "Cr": 7.7, "V": 8.0, "P": 2.8, "O": 15.7}}, "structure": {"cell": {"a": 4.804, "b": 6.964, "c": 8.084, "alpha": 89.68, "beta": 89.73, "gamma": 71.1}, "sites": [["Li", "1a", 0, 0, 0], ["Li", "1a", 0.352, 0.6554, 0.4992], ["Cr", "1a", 0.3936, 0.6004, 0.1377], ["V", "1a", 0.9631, 0.0567, 0.6376], ["P", "1a", 0.3935, 0.2421, 0.4181], ["P", "1a", 0.5813, 0.8024, 0.8185], ["P", "1a", 0.7767, 0.8483, 0.316], ["P", "1a", 0.9733, 0.4123, 0.9262], ["O", "1a", 0.047, 0.2098, 0.839], ["O", "1a", 0.1292, 0.1782, 0.4589], ["O", "1a", 0.2445, 0.4692, 0.9624], ["O", "1a", 0.3119, 0.4453, 0.3298], ["O", "1a", 0.3645, 0.8453, 0.6756], ["O", "1a", 0.4262, 0.8157, 0.9848], ["O", "1a", 0.5662, 0.726, 0.3168], ["O", "1a", 0.5776, 0.2439, 0.5709], ["O", "1a", 0.5883, 0.0823, 0.2859], ["O", "1a", 0.7848, 0.4189, 0.079], ["O", "1a", 0.7812, 0.5729, 0.7908], ["O", "1a", 0.781, 0.9332, 0.8172], ["O", "1a", 0.9297, 0.8338, 0.4817], ["O", "1a", 0.9904, 0.8036, 0.1711]], "relaxed_in": "r²SCAN+U (U = 1 eV on Cr and 1 eV on V)", "starting_structure": "a calculated one from the Alexandria database"}, "ground_state": {"method": "r²SCAN+U", "program": "our DFT code", "energy_above_hull_meV_per_atom": 0, "magnetic_order": "ferromagnetic", "kind_of_order_is_decided_in_this_method": false}, "notes_on_the_results": {"notes": ["The remaining notes are on the crystal's structure and ground state.", "The magnetic order is undecided, since the lowest states are too close to rank with confidence.", "The gap depends on the order: in r²SCAN+U and on the same k-points, another state, with opposed spins and no net moment, has a gap that is 0.11 eV wider."]}, "run_times": {"this_property": ["Our DFT code, r²SCAN+U single point with Bader charges (22 atoms, 192 k-points, spin-polarised): 91 s on 16 vCPUs (AMD EPYC)."]}}